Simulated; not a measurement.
{"formula": "Cu3In", "space_group": "I4/mmm", "property": "optical response and colour of a metal", "method": {"name": "r²SCAN", "program": "dft", "known_error": "In our tests on 21 metals, its reflectance near 633 nm missed the measured one by 4 percentage points in the median, but by 19 to 28 in copper, TiN and AuAl₂, and in an earlier test by 38 in VN."}, "notes": ["The spectrum is that of independent particles, without local fields or spin–orbit coupling. The free electrons' damping isn't calculated, but taken as 0.1 eV. The transitions between bands are smeared by 0.1 eV, and their lifetimes, which would smooth peaks and dips, are left out.", "A reflectance is a flat surface's at normal incidence, and the colour is that of its mirror reflection in daylight. They and ε are means over polarisations. The film is free-standing and has that mean ε, and the sunlight is AM1.5G. The sphere is far smaller than the wavelength, and a value for a range is a mean over photon energy. The dip is the lowest clear local minimum from 390 to 750 nm, and its place is only rough.", "r²SCAN puts the filled d bands of Cu too high, so any transitions from them begin too low, in a true metal by some tenths of an eV.", "The lowest plasmon is taken as the first energy at which ε₁ rises through zero with an ε₂ under 2, or under 5 if that zero is sharp. The strongest peak of energy loss can lie far higher. Over 8 eV ε₁ often grazes zero, so the plasmon can be many eV wide, and another zero could have counted. Its energy hasn't been tested against measurement."], "caution": "The crystal's structure or ground state is in some doubt; see the notes after the results.", "structure": {"cell": {"a": 3.875, "c": 7.36}, "sites": [["Cu", "2a", 0, 0, 0], ["Cu", "4d", 0, 0.5, 0.25], ["In", "2b", 0, 0, 0.5]], "relaxed_in": "r²SCAN", "starting_structure": "a guess, made by putting other elements into another crystal's structure, and relaxing or resizing it with learned potentials"}, "values": {"unscreened_plasma_energy_of_free_electrons_eV": 9.2, "least_unscreened_plasma_energy_over_polarisations_eV": 9.14, "polarisation_of_plasmon_and_onset": "none, as they are those of the mean ε", "lowest_plasmon_eV": 12.06, "interband_onset_eV": null, "reflectance_percent": {"450 nm": 55, "550 nm": 53, "633 nm": 70, "650 nm": 75}, "permittivity_at_633_nm": {"ε1": -8.7, "ε2": 6.6}, "dip_in_reflectance": {"wavelength_nm": 540, "reflectance_percent": 53}, "interband_ε2": {"0.5 eV": 14, "0.75 eV": 2.6, "1 eV": 1.1, "1.25 eV": 0.69, "1.5 eV": 1.2, "2 eV": 6.1, "3 eV": 11, "5 eV": 6.8}, "plasmonic_quality_−ε1/ε2_at_633_nm": 1.3, "colour_CIELAB": {"L*": 80, "a*": 9, "b*": 2, "C*": 9}, "sunlight_absorbed_by_an_opaque_piece_percent": 21, "daylight_through_a_10_nm_film_percent": 39, "width_of_hyperbolic_range_eV": 0.0, "absorption_of_a_small_sphere_in_water_um2_per_um3": {"400 to 700 nm": 23, "700 to 1350 nm": 1.2}, "mean_interband_ε2_from_800_to_2500_nm": 2.5}, "ground_state": {"method": "r²SCAN", "program": "dft", "energy_above_hull_meV_per_atom": 44, "magnetic_order": "none"}, "notes_on_the_results": {"notes": ["The free electrons' plasma energy is 9.20 eV (9.1 across c and 9.3 along c). With the transitions between bands, the lowest plasmon lies at 12.06 eV, where the mean ε₁ rises through zero and ε₂, with the free electrons' part, is 1.4.", "Up to 8 eV, the mean ε₂ of the transitions between bands has local peaks of 11 at 2.7 eV and 7.4 at 4.7 eV. It is already over 1 at 0.3 eV, the lowest energy that is looked at, so no onset is given. But it falls under 1 higher up. Counting only energies below 5 eV, it stays there longest from 1.02 eV, and that stretch ends at 1.44 eV. A clear window, in which it stays under 1 just above the plasmon, is looked for only where the plasmon lies under 5 eV.", "At 633 nm, depending on the polarisation, it reflects 69% across c and 72% along c, a contrast of 3 points.", "Between 0.5 and 5 eV, a small sphere of it in water absorbs with its most prominent peak at 3.94 eV, where its cross-section for each volume is 75 μm² per μm³ and ε is −2.4 + 5.4i for the polarisation that absorbs most. The sphere's plasmon needs ε₁ near −3.5 and a small ε₂.", "The remaining notes are on the crystal's structure and ground state.", "Another structure of this formula, one from the Materials Project in space group P6_3/mmc, lies 23 meV per atom below the crystal."]}, "run_times": {"this_property": ["r²SCAN single point with independent-particle optics (4 atoms, 1,024 k-points, 54 bands, k·p interpolation between the k-points): 41 s on 4 vCPUs (Intel Xeon)."]}}